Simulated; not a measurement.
{"formula": "Ag3Zn3In", "space_group": "P6_3/m", "property": "relaxed structure and formation energy", "method": {"name": "r²SCAN", "program": "dft", "known_error": "On alloys and other crystals with few anions or none in our tests, it missed measured formation enthalpies by 0.05 eV per atom and volumes by 1.5% on average. Its competing phases and elements may have used any of our builds. Put on one zero, their energies agreed within 0.13 meV per atom in nine of ten, but about one magnetic run in fifty ended in another state."}, "notes": ["A learned potential took the relaxation's first steps, and DFT finished it. No distortion of lower symmetry was looked for, except any that an order of spins or orbitals brings, so the crystal may be unstable against one.", "The hull is built from a list of measured and predicted phases of these elements, in the same method. Most of those were relaxed by a learned potential and then loosely by DFT, which in a few left the potential's cell as it was.", "In our tests the cohesive energies of 22 transition metals missed by 0.4 eV per atom on average, and a compound carries its elements' errors in proportion.", "The states at the Fermi level are averaged over about 0.1 eV.", "The formation energy is relative to fcc Ag, hcp Zn and tetragonal In.", "Our list of phases has no other structure of this formula, so none was compared."], "values": {"formation_energy_eV_per_atom": -0.02, "energy_above_hull_meV_per_atom": 35, "cohesive_energy_eV_per_atom": 2.22, "band_gap_eV": 0.0, "states_at_fermi_level_per_eV_per_atom": 0.24, "unenhanced_sommerfeld_coefficient_mJ_per_K2_per_mol_of_atoms": 0.58, "density_g_per_cm3": 9.06, "volume_Å3_per_atom": 16.62, "magnetic_order": "none", "dimensions_of_bonding": 3, "is_polar": false, "nearest_neighbours_Å": {"Zn–Zn": 2.7, "Ag–Zn": 2.71, "Ag–In": 2.89}, "neighbours": {"Ag": "5 Zn at 2.71 to 3.09 Å, 3 In (1 at 2.89 and 2 at 2.90 Å) and 4 Ag (2 at 2.97 and 2 at 3.00 Å) [anticuboctahedron]", "Zn": "6 Zn (2 at 2.70 and 4 at 2.80 Å), 5 Ag at 2.71 to 3.09 Å and 1 In at 2.97 Å [anticuboctahedron]", "In": "9 Ag (3 at 2.89 and 6 at 2.90 Å) and 3 Zn at 2.97 Å [anticuboctahedron]"}, "lowest_mixture_of_other_formulas": [{"formula": "Ag6Zn7", "space_group": "R-3m", "share_of_atoms": 0.743, "formation_energy_eV_per_atom": -0.052, "structure_is_from": "Alexandria"}, {"formula": "AgIn2", "space_group": "Fm-3m", "share_of_atoms": 0.214, "formation_energy_eV_per_atom": -0.066, "structure_is_by_analogy": true}, {"formula": "AgZn2", "space_group": "Fd-3m", "share_of_atoms": 0.043, "formation_energy_eV_per_atom": -0.048, "structure_is_by_analogy": true}], "energy_above_that_mixture_meV_per_atom": 35}, "structure": {"cell": {"a": 7.6, "c": 4.652}, "sites": [["Ag", "6h", 0.4544, 0.0922, 0.25], ["Zn", "6h", 0.0414, 0.8188, 0.25], ["In", "2c", "1/3", "2/3", 0.25]], "relaxed_in": "r²SCAN", "before_relaxation": {"source": "a calculated one from the Alexandria database", "space_group": "P6_3/m", "cell": {"a": 7.662, "c": 4.774}, "sites": [["Ag", "6h", 0.4565, 0.0931, 0.25], ["Zn", "6h", 0.0417, 0.8184, 0.25], ["In", "2c", "1/3", "2/3", 0.25]]}}, "notes_on_the_results": {"notes": ["The AgIn₂ in the mixture lies 19 meV per atom below a measured form, which is in space group I4/mcm (COD 1509415).", "No lower state came from starting with parallel spins."]}, "run_times": {"relaxation_and_ground_state": ["The learned potential PET-MAD, first guess at the structure, which DFT may not use (14 atoms): 12 s on 4 vCPUs (Intel Xeon).", "r²SCAN single point, 4 runs (14 atoms): from 9 s (45 k-points, spin-polarised) to 23 s (200 k-points, spin-polarised, light settings) on 4 vCPUs (Intel Xeon), summing to 61 s.", "r²SCAN single point (14 atoms, 539 k-points): 7 s on 16 vCPUs (Intel Xeon).", "r²SCAN relaxation (14 atoms, 200 k-points, 10 steps): 13 s on 16 vCPUs (Intel Xeon).", "r²SCAN single point with band energies (14 atoms, 243 k-points, bands at 128 k-points): 17 s on 16 vCPUs (Intel Xeon).", "Together these used 15 vCPU-minutes."]}}